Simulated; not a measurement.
{"formula": "ZrNbW4", "space_group": "F-43m", "property": "Bader charges", "method": {"name": "r²SCAN, with Bader's analysis of the density", "program": "our DFT code", "known_error": "In our tests on over 100 crystals, our DFT code's and VASP's mean charges of an element differed by 0.01 e in the median, and by about 0.3 e at most, in perchlorates, where our DFT code's match a calculation with all the electrons."}, "notes": ["A Bader charge is not an oxidation state: in a salt it's usually smaller, and in an alloy it also counts how the atoms share the space.", "Our own script averages the atoms' charges, and gives any maximum of the density on a bond between two like atoms of a non-metal or metalloid to those atoms.", "Electrons between the atoms, as in an electride, count as an atom's unless the density has a maximum there.", "The values leave out spin–orbit coupling."], "values": {"mean_charges_e": {"Zr": 1.6, "Nb": 1.0, "W": -0.65}, "mean_basin_volumes_Å3": {"Zr": 13.7, "Nb": 15.9, "W": 19.5}}, "structure": {"cell": {"a": 7.551}, "sites": [["Zr", "4a", 0, 0, 0], ["Nb", "4c", 0.25, 0.25, 0.25], ["W", "16e", 0.6249, 0.6249, 0.6249]], "relaxed_in": "r²SCAN", "starting_structure": "a calculated one from the Alexandria database"}, "ground_state": {"method": "r²SCAN", "program": "our DFT code", "energy_above_hull_meV_per_atom": 69, "magnetic_order": "none"}, "run_times": {"this_property": ["Our DFT code, r²SCAN single point with Bader charges (6 atoms, 9×9×9 k-mesh): 13 s on 4 vCPUs (AMD EPYC)."]}}